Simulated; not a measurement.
{"material": "amorphous Al₀.₆Sm₀.₄O₁.₅ on GaN", "family": "amorphous insulators on GaN and silicon carbide", "design": {"channel": "GaN", "host": "Al", "guest": "Sm", "share": 0.4, "nitrogen": 0}, "what": "one periodic stack of amorphous Al₀.₆Sm₀.₄O₁.₅ and GaN(0001), with two interfaces", "formula": "Al29Ga120Sm19H18N120O81", "method": "Quenched from the melt with the learned potential PET-MAD, and partly relaxed in r²SCAN (our DFT code) with the channel's inner planes held. The barriers use this stack's line-up, HSE06 edges for the channel, and dielectric-dependent PBE0 edges for the vibrating glass. The channel is two mirrored halves, whose backs are capped with hydrogen and face each other across a gap.", "check_against_measurements": {"summary": "Barriers for holes were compared with 18 photoemission values from three groups, mostly of simple oxides on GaN. A change of insulator within one group's values was 0.63 eV off, against 1.03 eV for predicting no change, but among the metal oxides alone it was hardly better than predicting no change. Barriers for electrons failed the same check (1.6 eV off, no better than no change), and oxynitrides, the interface's own dipole and the other properties are unchecked.", "properties": {"barrier for holes": {"bar": "missed, with an error in a change of 0.63 eV, where 0.5 was allowed and predicting no change gives 1.03", "least_change_taken_as_resolved": "0.65 eV"}}, "failed": {"barrier for electrons": "an error in a change of 1.63 eV, against a bar of 0.50 and 1.60 for predicting no change"}}, "known_limit": "Against 12 measured cases on GaN and SiC, ten of this method's conduction edges were within about 0.8 eV, as often high as low. MgO's was about 3 eV too low, and that of an oxide of Al and Ti 1.5 eV too high. So a change in the barrier for electrons between insulators was no better than predicting none. Where our DFT code holds a lanthanide's 4f shell in the core, it uses pslibrary's PAW files with an added f projector. That projector was set by agreement with VASP, so a repeat in VASP isn't wholly independent.", "caveats": ["The learned potential treated Sm as Y. DFT has Sm with its 4f shell in the core, so the edges leave out any 4f levels.", "By our own rule, a cell is partly crystallised if its cations' strongest Bragg peak is over half a perfect crystal's. Glassy ones have 0.15 to 0.4 of it, and some lie between.", "The hybrid's gaps of these glasses can miss those of real films by about 2 eV either way. Silica's is 9.9 eV against a measured 8.9 (Afanas'ev and Stesmans, 2000), and MgO's barriers on GaN are 2.3 eV for holes and 0.1 for electrons, against a measured 1.2 and 2.8 (Supardan and colleagues, 2019)."], "against_photoemission": "This very pair wasn't compared. In the check's Al₂O₃ on GaN, the insulator's conduction edge over the channel's valence edge is 0.13 eV above the median of 3 series of measurements (whose values span 0.8 eV), and the barrier for holes is within 0.1 eV of the median of 2 series of measurements (whose values span 0.8 eV). In the check's Al₀.₆₄Ti₀.₃₆O₁.₆₈ on GaN, the insulator's conduction edge over the channel's valence edge is 1.55 eV above one group's measured value, and the barrier for holes is 0.66 eV above one group's measured value. This design may miss by another amount.", "quench_ps": 13.8, "partly_crystallised": false, "strongest_bragg_peak_of_the_cations": 0.221, "barriers_ev": {"electrons": 1.624, "holes": 1.415}, "r2scan_gap_at_one_k_point_ev": 2.33, "largest_force_left_ev_angstrom": 0.109, "structure_from_learned_potential": {"lattice_angstrom": [[9.567, 5.524, 0.0], [-9.567, 5.524, 0.0], [0.0, 0.0, 46.472]], "sites_fractional": [["Ga", 0.9946, 0.4963, 0.6044], ["Ga", 0.1641, 0.8298, 0.6017], ["Ga", 0.0033, 0.9975, 0.6059], ["Ga", 0.1699, 0.3358, 0.6067], ["Ga", 0.3291, 0.6669, 0.6021], ["Ga", 0.3284, 0.1612, 0.601], ["Ga", 0.4988, 0.4969, 0.602], ["Ga", 0.6628, 0.8291, 0.6063], ["Ga", 0.5011, 0.9979, 0.6022], ["Ga", 0.6611, 0.3311, 0.6011], ["Ga", 0.8313, 0.6657, 0.6033], ["Ga", 0.8337, 0.1667, 0.6041], ["N", 0.1584, 0.6612, 0.5893], ["N", 0.3314, 0.995, 0.5891], ["N", 0.1635, 0.1665, 0.5902], ["N", 0.3327, 0.5004, 0.59], ["N", 0.5008, 0.8307, 0.5892], ["N", 0.4952, 0.3287, 0.5884], ["N", 0.6659, 0.6656, 0.5902], ["N", 0.8335, 0.9975, 0.5923], ["N", 0.6671, 0.1659, 0.5894], ["N", 0.8301, 0.4981, 0.5896], ["N", 0.9989, 0.8322, 0.5895], ["N", 0.0008, 0.3338, 0.591], ["Ga", 0.1652, 0.6654, 0.5474], ["Ga", 0.3333, 0.9992, 0.5472], ["Ga", 0.1653, 0.1669, 0.5483], ["Ga", 0.3324, 0.4993, 0.5481], ["Ga", 0.5008, 0.8327, 0.5478], ["Ga", 0.4994, 0.333, 0.5469], ["Ga", 0.6667, 0.6674, 0.5481], ["Ga", 0.8334, 0.9993, 0.5491], ["Ga", 0.6671, 0.1664, 0.5475], ["Ga", 0.8337, 0.5005, 0.5477], ["Ga", 0.9998, 0.8338, 0.5477], ["Ga", 0.0006, 0.3337, 0.5486], ["N", 0.0, 0.5, 0.5341], ["N", 0.1667, 0.8333, 0.5341], ["N", 0.0, 0.0, 0.5341], ["N", 0.1667, 0.3333, 0.5341], ["N", 0.3333, 0.6667, 0.5341], ["N", 0.3333, 0.1667, 0.5341], ["N", 0.5, 0.5, 0.5341], ["N", 0.6667, 0.8333, 0.5341], ["N", 0.5, 0.0, 0.5341], ["N", 0.6667, 0.3333, 0.5341], ["N", 0.8333, 0.6667, 0.5341], ["N", 0.8333, 0.1667, 0.5341], ["Ga", 0.0, 0.5, 0.492], ["Ga", 0.1667, 0.8333, 0.492], ["Ga", 0.0, 0.0, 0.492], ["Ga", 0.1667, 0.3333, 0.492], ["Ga", 0.3333, 0.6667, 0.492], ["Ga", 0.3333, 0.1667, 0.492], ["Ga", 0.5, 0.5, 0.492], ["Ga", 0.6667, 0.8333, 0.492], ["Ga", 0.5, 0.0, 0.492], ["Ga", 0.6667, 0.3333, 0.492], ["Ga", 0.8333, 0.6667, 0.492], ["Ga", 0.8333, 0.1667, 0.492], ["N", 0.1667, 0.6667, 0.4782], ["N", 0.3333, 1.0, 0.4782], ["N", 0.1667, 0.1667, 0.4782], ["N", 0.3333, 0.5, 0.4782], ["N", 0.5, 0.8333, 0.4782], ["N", 0.5, 0.3333, 0.4782], ["N", 0.6667, 0.6667, 0.4782], ["N", 0.8333, 1.0, 0.4782], ["N", 0.6667, 0.1667, 0.4782], ["N", 0.8333, 0.5, 0.4782], ["N", 0.0, 0.8333, 0.4782], ["N", 1.0, 0.3333, 0.4782], ["Ga", 0.1667, 0.6667, 0.4361], ["Ga", 0.3333, 1.0, 0.4361], ["Ga", 0.1667, 0.1667, 0.4361], ["Ga", 0.3333, 0.5, 0.4361], ["Ga", 0.5, 0.8333, 0.4361], ["Ga", 0.5, 0.3333, 0.4361], ["Ga", 0.6667, 0.6667, 0.4361], ["Ga", 0.8333, 1.0, 0.4361], ["Ga", 0.6667, 0.1667, 0.4361], ["Ga", 0.8333, 0.5, 0.4361], ["Ga", 0.0, 0.8333, 0.4361], ["Ga", 1.0, 0.3333, 0.4361], ["N", 0.0, 0.5, 0.4223], ["N", 0.1667, 0.8333, 0.4223], ["N", 0.0, 0.0, 0.4223], ["N", 0.1667, 0.3333, 0.4223], ["N", 0.3333, 0.6667, 0.4223], ["N", 0.3333, 0.1667, 0.4223], ["N", 0.5, 0.5, 0.4223], ["N", 0.6667, 0.8333, 0.4223], ["N", 0.5, 0.0, 0.4223], ["N", 0.6667, 0.3333, 0.4223], ["N", 0.8333, 0.6667, 0.4223], ["N", 0.8333, 0.1667, 0.4223], ["Ga", 0.0, 0.5, 0.3802], ["Ga", 0.1667, 0.8333, 0.3802], ["Ga", 0.0, 0.0, 0.3802], ["Ga", 0.1667, 0.3333, 0.3802], ["Ga", 0.3333, 0.6667, 0.3802], ["Ga", 0.3333, 0.1667, 0.3802], ["Ga", 0.5, 0.5, 0.3802], ["Ga", 0.6667, 0.8333, 0.3802], ["Ga", 0.5, 0.0, 0.3802], ["Ga", 0.6667, 0.3333, 0.3802], ["Ga", 0.8333, 0.6667, 0.3802], ["Ga", 0.8333, 0.1667, 0.3802], ["N", 0.1667, 0.6667, 0.3664], ["N", 0.3333, 1.0, 0.3664], ["N", 0.1667, 0.1667, 0.3664], ["N", 0.3333, 0.5, 0.3664], ["N", 0.5, 0.8333, 0.3664], ["N", 0.5, 0.3333, 0.3664], ["N", 0.6667, 0.6667, 0.3664], ["N", 0.8333, 1.0, 0.3664], ["N", 0.6667, 0.1667, 0.3664], ["N", 0.8333, 0.5, 0.3664], ["N", 0.0, 0.8333, 0.3664], ["N", 1.0, 0.3333, 0.3664], ["H", 0.3333, 1.0, 0.3445], ["H", 0.1667, 0.1667, 0.3445], ["H", 0.3333, 0.5, 0.3445], ["H", 0.5, 0.8333, 0.3445], ["H", 0.6667, 0.6667, 0.3445], ["H", 0.6667, 0.1667, 0.3445], ["H", 0.8333, 0.5, 0.3445], ["H", 0.0, 0.8333, 0.3445], ["H", 1.0, 0.3333, 0.3445], ["Ga", 0.9977, 0.4967, 0.9996], ["Ga", 0.1677, 0.8385, 0.0007], ["Ga", 0.006, 0.0033, 0.0002], ["Ga", 0.1684, 0.3414, 0.0016], ["Ga", 0.3463, 0.6688, 0.0007], ["Ga", 0.3368, 0.1691, 0.0038], ["Ga", 0.5053, 0.4995, 0.0], ["Ga", 0.6705, 0.8373, 0.9988], ["Ga", 0.4989, 0.001, 0.9981], ["Ga", 0.6736, 0.336, 0.0025], ["Ga", 0.8402, 0.6734, 0.999], ["Ga", 0.8349, 0.1649, 0.9999], ["N", 0.1717, 0.6665, 0.0113], ["N", 0.3352, 0.0011, 0.0145], ["N", 0.1693, 0.1726, 0.014], ["N", 0.3416, 0.5025, 0.0147], ["N", 0.5059, 0.8387, 0.0139], ["N", 0.505, 0.3352, 0.0152], ["N", 0.6702, 0.6696, 0.0122], ["N", 0.8378, 0.9997, 0.0135], ["N", 0.6675, 0.1648, 0.0133], ["N", 0.8382, 0.5062, 0.0142], ["N", 0.0023, 0.8368, 0.0149], ["N", 0.9971, 0.3331, 0.0146], ["Ga", 0.1673, 0.6663, 0.055], ["Ga", 0.3341, 0.9995, 0.0563], ["Ga", 0.1662, 0.1671, 0.0562], ["Ga", 0.3348, 0.5006, 0.0563], ["Ga", 0.5014, 0.8347, 0.0557], ["Ga", 0.5009, 0.3344, 0.0567], ["Ga", 0.6674, 0.6675, 0.0551], ["Ga", 0.8338, 0.9997, 0.0556], ["Ga", 0.6664, 0.1655, 0.0556], ["Ga", 0.8346, 0.5015, 0.056], ["Ga", 0.9999, 0.8335, 0.0562], ["Ga", 0.999, 0.3331, 0.0562], ["N", 0.0, 0.5, 0.0697], ["N", 0.1667, 0.8333, 0.0697], ["N", 0.0, 0.0, 0.0697], ["N", 0.1667, 0.3333, 0.0697], ["N", 0.3333, 0.6667, 0.0697], ["N", 0.3333, 0.1667, 0.0697], ["N", 0.5, 0.5, 0.0697], ["N", 0.6667, 0.8333, 0.0697], ["N", 0.5, 0.0, 0.0697], ["N", 0.6667, 0.3333, 0.0697], ["N", 0.8333, 0.6667, 0.0697], ["N", 0.8333, 0.1667, 0.0697], ["Ga", 0.0, 0.5, 0.1118], ["Ga", 0.1667, 0.8333, 0.1118], ["Ga", 0.0, 0.0, 0.1118], ["Ga", 0.1667, 0.3333, 0.1118], ["Ga", 0.3333, 0.6667, 0.1118], ["Ga", 0.3333, 0.1667, 0.1118], ["Ga", 0.5, 0.5, 0.1118], ["Ga", 0.6667, 0.8333, 0.1118], ["Ga", 0.5, 0.0, 0.1118], ["Ga", 0.6667, 0.3333, 0.1118], ["Ga", 0.8333, 0.6667, 0.1118], ["Ga", 0.8333, 0.1667, 0.1118], ["N", 0.1667, 0.6667, 0.1255], ["N", 0.3333, 1.0, 0.1255], ["N", 0.1667, 0.1667, 0.1255], ["N", 0.3333, 0.5, 0.1255], ["N", 0.5, 0.8333, 0.1255], ["N", 0.5, 0.3333, 0.1255], ["N", 0.6667, 0.6667, 0.1255], ["N", 0.8333, 1.0, 0.1255], ["N", 0.6667, 0.1667, 0.1255], ["N", 0.8333, 0.5, 0.1255], ["N", 0.0, 0.8333, 0.1255], ["N", 1.0, 0.3333, 0.1255], ["Ga", 0.1667, 0.6667, 0.1677], ["Ga", 0.3333, 1.0, 0.1677], ["Ga", 0.1667, 0.1667, 0.1677], ["Ga", 0.3333, 0.5, 0.1677], ["Ga", 0.5, 0.8333, 0.1677], ["Ga", 0.5, 0.3333, 0.1677], ["Ga", 0.6667, 0.6667, 0.1677], ["Ga", 0.8333, 1.0, 0.1677], ["Ga", 0.6667, 0.1667, 0.1677], ["Ga", 0.8333, 0.5, 0.1677], ["Ga", 0.0, 0.8333, 0.1677], ["Ga", 1.0, 0.3333, 0.1677], ["N", 0.0, 0.5, 0.1814], ["N", 0.1667, 0.8333, 0.1814], ["N", 0.0, 0.0, 0.1814], ["N", 0.1667, 0.3333, 0.1814], ["N", 0.3333, 0.6667, 0.1814], ["N", 0.3333, 0.1667, 0.1814], ["N", 0.5, 0.5, 0.1814], ["N", 0.6667, 0.8333, 0.1814], ["N", 0.5, 0.0, 0.1814], ["N", 0.6667, 0.3333, 0.1814], ["N", 0.8333, 0.6667, 0.1814], ["N", 0.8333, 0.1667, 0.1814], ["Ga", 0.0, 0.5, 0.2235], ["Ga", 0.1667, 0.8333, 0.2235], ["Ga", 0.0, 0.0, 0.2235], ["Ga", 0.1667, 0.3333, 0.2235], ["Ga", 0.3333, 0.6667, 0.2235], ["Ga", 0.3333, 0.1667, 0.2235], ["Ga", 0.5, 0.5, 0.2235], ["Ga", 0.6667, 0.8333, 0.2235], ["Ga", 0.5, 0.0, 0.2235], ["Ga", 0.6667, 0.3333, 0.2235], ["Ga", 0.8333, 0.6667, 0.2235], ["Ga", 0.8333, 0.1667, 0.2235], ["N", 0.1667, 0.6667, 0.2373], ["N", 0.3333, 1.0, 0.2373], ["N", 0.1667, 0.1667, 0.2373], ["N", 0.3333, 0.5, 0.2373], ["N", 0.5, 0.8333, 0.2373], ["N", 0.5, 0.3333, 0.2373], ["N", 0.6667, 0.6667, 0.2373], ["N", 0.8333, 1.0, 0.2373], ["N", 0.6667, 0.1667, 0.2373], ["N", 0.8333, 0.5, 0.2373], ["N", 0.0, 0.8333, 0.2373], ["N", 1.0, 0.3333, 0.2373], ["H", 0.3333, 1.0, 0.2593], ["H", 0.1667, 0.1667, 0.2593], ["H", 0.3333, 0.5, 0.2593], ["H", 0.5, 0.8333, 0.2593], ["H", 0.6667, 0.6667, 0.2593], ["H", 0.6667, 0.1667, 0.2593], ["H", 0.8333, 0.5, 0.2593], ["H", 0.0, 0.8333, 0.2593], ["H", 1.0, 0.3333, 0.2593], ["Sm", 0.8103, 0.8039, 0.6761], ["O", 0.833, 0.0013, 0.69], ["Sm", 0.7389, 0.0838, 0.8747], ["O", 0.7551, 0.4507, 0.7238], ["Sm", 0.6482, 0.0052, 0.6768], ["O", 0.476, 0.6644, 0.7587], ["O", 0.7977, 0.907, 0.8633], ["O", 0.8562, 0.3824, 0.9018], ["O", 0.5021, 0.4693, 0.9599], ["O", 0.5268, 0.6808, 0.8397], ["O", 0.7042, 0.6067, 0.8786], ["O", 0.1761, 0.3449, 0.6455], ["Al", 0.1008, 0.7671, 0.8755], ["O", 0.1692, 0.386, 0.9642], ["O", 0.5107, 0.4349, 0.7442], ["Al", 0.7836, 0.0098, 0.9366], ["Sm", 0.4572, 0.0172, 0.8273], ["Al", 0.5063, 0.8512, 0.9418], ["O", 0.7876, 0.2139, 0.7466], ["Al", 0.5111, 0.3196, 0.9493], ["O", 0.9978, 0.7347, 0.693], ["O", 0.5257, 0.0485, 0.7822], ["O", 0.2838, 0.8741, 0.8669], ["O", 0.1895, 0.2489, 0.9203], ["O", 0.5776, 0.2465, 0.8216], ["Al", 0.0113, 0.8387, 0.9393], ["O", 0.9762, 0.3684, 0.7027], ["Al", 0.2923, 0.3177, 0.8367], ["O", 0.5219, 0.2879, 0.9133], ["O", 0.3507, 0.1829, 0.9631], ["O", 0.53, 0.9736, 0.7254], ["O", 0.0853, 0.6058, 0.8638], ["Al", 0.5694, 0.3566, 0.7185], ["Al", 0.9385, 0.4377, 0.8678], ["O", 0.3806, 0.6813, 0.9604], ["O", 0.899, 0.3238, 0.8025], ["Al", 0.8035, 0.5663, 0.7563], ["O", 0.7527, 0.9736, 0.7609], ["O", 0.1944, 0.0097, 0.9157], ["O", 0.7416, 0.6915, 0.7535], ["Al", 0.0809, 0.7295, 0.7258], ["O", 0.4438, 0.8026, 0.6841], ["O", 0.6549, 0.8115, 0.646], ["O", 0.3393, 0.1549, 0.6411], ["Al", 0.1434, 0.4497, 0.7208], ["O", 0.1512, 0.8381, 0.9615], ["O", 0.1593, 0.6279, 0.7219], ["Al", 0.8367, 0.784, 0.88], ["O", 0.0007, 0.839, 0.8613], ["O", 0.7987, 0.8414, 0.8079], ["O", 0.2703, 0.1624, 0.7487], ["Al", 0.0173, 0.3013, 0.8239], ["O", 0.1651, 0.8231, 0.6439], ["Al", 0.6792, 0.8434, 0.8325], ["O", 0.0338, 0.9928, 0.6453], ["O", 0.0327, 0.7142, 0.9125], ["Al", 0.7655, 0.3606, 0.8106], ["O", 0.31, 0.681, 0.6407], ["Sm", 0.3091, 0.6681, 0.8759], ["Sm", 0.0044, 0.3216, 0.9308], ["Al", 0.8145, 0.3241, 0.7179], ["O", 0.8659, 0.6939, 0.9595], ["O", 0.3651, 0.8056, 0.9145], ["O", 0.951, 0.497, 0.6459], ["O", 0.0155, 0.1617, 0.8052], ["Sm", 0.3248, 0.4909, 0.7858], ["Sm", 0.4089, 0.0239, 0.9086], ["O", 0.6664, 0.8627, 0.9589], ["Al", 0.1749, 0.9907, 0.7622], ["O", 0.2061, 0.4202, 0.8293], ["O", 0.8572, 0.6837, 0.6427], ["O", 0.6141, 0.6645, 0.7003], ["O", 0.4541, 0.6107, 0.896], ["Al", 0.574, 0.6137, 0.7366], ["O", 0.1799, 0.5186, 0.911], ["Al", 0.1983, 0.1248, 0.9429], ["Sm", 0.3804, 0.7405, 0.7279], ["Sm", 0.0402, 0.9827, 0.8182], ["O", 0.6705, 0.3501, 0.963], ["O", 0.4414, 0.3179, 0.6916], ["O", 0.9026, 0.1147, 0.9087], ["Sm", 0.0601, 0.0713, 0.8895], ["O", 0.7196, 0.4367, 0.7826], ["O", 0.0006, 0.9611, 0.7668], ["Al", 0.7987, 0.3269, 0.6567], ["O", 0.1315, 0.2715, 0.7173], ["Al", 0.8129, 0.8584, 0.7703], ["O", 0.0391, 0.007, 0.9604], ["O", 0.3636, 0.3342, 0.8021], ["Al", 0.3972, 0.022, 0.7188], ["O", 0.1686, 0.0932, 0.6907], ["O", 0.8486, 0.1548, 0.9607], ["O", 0.948, 0.2839, 0.8589], ["Al", 0.2656, 0.2283, 0.7147], ["O", 0.3265, 0.9691, 0.6833], ["O", 0.5058, 0.1903, 0.7324], ["Sm", 0.4771, 0.2507, 0.7784], ["O", 0.4738, 0.9778, 0.9589], ["O", 0.7073, 0.2381, 0.6881], ["Al", 0.4817, 0.3138, 0.6545], ["Al", 0.6426, 0.0499, 0.7565], ["O", 0.3203, 0.5334, 0.7077], ["O", 0.4422, 0.4006, 0.8589], ["Al", 0.3464, 0.8435, 0.6586], ["Sm", 0.3437, 0.4807, 0.9325], ["O", 0.8089, 0.4355, 0.8456], ["Sm", 0.6053, 0.341, 0.8679], ["O", 0.496, 0.981, 0.6411], ["O", 0.2337, 0.901, 0.7376], ["O", 0.9788, 0.6811, 0.756], ["Sm", 0.8221, 0.5105, 0.933], ["O", 0.1734, 0.1513, 0.8499], ["O", 0.6471, 0.3296, 0.6418], ["O", 0.145, 0.4201, 0.76], ["O", 0.9804, 0.4909, 0.9588], ["O", 0.6332, 0.9734, 0.9151], ["Al", 0.202, 0.0103, 0.6624], ["Al", 0.5373, 0.5796, 0.8678], ["Sm", 0.0286, 0.1856, 0.6745], ["Sm", 0.4278, 0.5996, 0.6675], ["O", 0.6205, 0.9644, 0.8354], ["O", 0.901, 0.8658, 0.9134], ["O", 0.5535, 0.1199, 0.8724], ["Sm", 0.1828, 0.6758, 0.9428], ["Al", 0.9962, 0.6719, 0.6583], ["O", 0.2369, 0.0048, 0.798], ["Sm", 0.9714, 0.1901, 0.7605], ["O", 0.4939, 0.4687, 0.6413], ["O", 0.8291, 0.1911, 0.644]]}, "structure_after_r2scan": {"lattice_angstrom": [[9.567, 5.524, 0.0], [-9.567, 5.524, 0.0], [0.0, 0.0, 46.472]], "sites_fractional": [["Ga", 0.9983, 0.4996, 0.6041], ["Ga", 0.165, 0.8297, 0.6019], ["Ga", 0.0108, 0.0033, 0.6071], ["Ga", 0.1737, 0.3411, 0.6076], ["Ga", 0.3321, 0.6693, 0.6015], ["Ga", 0.3339, 0.1673, 0.6011], ["Ga", 0.5022, 0.505, 0.5989], ["Ga", 0.6659, 0.8332, 0.6066], ["Ga", 0.5018, 0.9997, 0.6025], ["Ga", 0.6663, 0.3346, 0.5993], ["Ga", 0.8332, 0.6696, 0.6029], ["Ga", 0.836, 0.1687, 0.6045], ["N", 0.1612, 0.6628, 0.5887], ["N", 0.3322, 0.9982, 0.5895], ["N", 0.168, 0.1719, 0.5908], ["N", 0.3323, 0.5024, 0.589], ["N", 0.5039, 0.8343, 0.5891], ["N", 0.4996, 0.3332, 0.5876], ["N", 0.6712, 0.6735, 0.589], ["N", 0.8391, 0.0013, 0.593], ["N", 0.6689, 0.1668, 0.5892], ["N", 0.835, 0.5029, 0.5891], ["N", 0.0025, 0.8374, 0.5898], ["N", 0.0034, 0.3361, 0.5914], ["Ga", 0.1654, 0.6656, 0.5473], ["Ga", 0.3333, 0.9995, 0.5476], ["Ga", 0.1655, 0.1676, 0.5487], ["Ga", 0.3315, 0.4994, 0.5476], ["Ga", 0.5014, 0.8332, 0.5478], ["Ga", 0.4995, 0.3329, 0.5464], ["Ga", 0.6683, 0.6692, 0.5476], ["Ga", 0.8343, 0.9996, 0.5496], ["Ga", 0.6672, 0.1658, 0.5475], ["Ga", 0.8348, 0.5015, 0.5474], ["Ga", 0.0004, 0.8349, 0.5481], ["Ga", 0.0012, 0.334, 0.5489], ["N", 0.0, 0.5, 0.5341], ["N", 0.1667, 0.8333, 0.5341], ["N", 0.0, 0.0, 0.5341], ["N", 0.1667, 0.3333, 0.5341], ["N", 0.3333, 0.6667, 0.5341], ["N", 0.3333, 0.1667, 0.5341], ["N", 0.5, 0.5, 0.5341], ["N", 0.6667, 0.8333, 0.5341], ["N", 0.5, 0.0, 0.5341], ["N", 0.6667, 0.3333, 0.5341], ["N", 0.8333, 0.6667, 0.5341], ["N", 0.8333, 0.1667, 0.5341], ["Ga", 0.0, 0.5, 0.492], ["Ga", 0.1667, 0.8333, 0.492], ["Ga", 0.0, 0.0, 0.492], ["Ga", 0.1667, 0.3333, 0.492], ["Ga", 0.3333, 0.6667, 0.492], ["Ga", 0.3333, 0.1667, 0.492], ["Ga", 0.5, 0.5, 0.492], ["Ga", 0.6667, 0.8333, 0.492], ["Ga", 0.5, 0.0, 0.492], ["Ga", 0.6667, 0.3333, 0.492], ["Ga", 0.8333, 0.6667, 0.492], ["Ga", 0.8333, 0.1667, 0.492], ["N", 0.1667, 0.6667, 0.4782], ["N", 0.3333, 1.0, 0.4782], ["N", 0.1667, 0.1667, 0.4782], ["N", 0.3333, 0.5, 0.4782], ["N", 0.5, 0.8333, 0.4782], ["N", 0.5, 0.3333, 0.4782], ["N", 0.6667, 0.6667, 0.4782], ["N", 0.8333, 1.0, 0.4782], ["N", 0.6667, 0.1667, 0.4782], ["N", 0.8333, 0.5, 0.4782], ["N", 0.0, 0.8333, 0.4782], ["N", 1.0, 0.3333, 0.4782], ["Ga", 0.1667, 0.6667, 0.4361], ["Ga", 0.3333, 1.0, 0.4361], ["Ga", 0.1667, 0.1667, 0.4361], ["Ga", 0.3333, 0.5, 0.4361], ["Ga", 0.5, 0.8333, 0.4361], ["Ga", 0.5, 0.3333, 0.4361], ["Ga", 0.6667, 0.6667, 0.4361], ["Ga", 0.8333, 1.0, 0.4361], ["Ga", 0.6667, 0.1667, 0.4361], ["Ga", 0.8333, 0.5, 0.4361], ["Ga", 0.0, 0.8333, 0.4361], ["Ga", 1.0, 0.3333, 0.4361], ["N", 0.0, 0.5, 0.4223], ["N", 0.1667, 0.8333, 0.4223], ["N", 0.0, 0.0, 0.4223], ["N", 0.1667, 0.3333, 0.4223], ["N", 0.3333, 0.6667, 0.4223], ["N", 0.3333, 0.1667, 0.4223], ["N", 0.5, 0.5, 0.4223], ["N", 0.6667, 0.8333, 0.4223], ["N", 0.5, 0.0, 0.4223], ["N", 0.6667, 0.3333, 0.4223], ["N", 0.8333, 0.6667, 0.4223], ["N", 0.8333, 0.1667, 0.4223], ["Ga", 0.0, 0.5, 0.3802], ["Ga", 0.1667, 0.8333, 0.3802], ["Ga", 0.0, 0.0, 0.3802], ["Ga", 0.1667, 0.3333, 0.3802], ["Ga", 0.3333, 0.6667, 0.3802], ["Ga", 0.3333, 0.1667, 0.3802], ["Ga", 0.5, 0.5, 0.3802], ["Ga", 0.6667, 0.8333, 0.3802], ["Ga", 0.5, 0.0, 0.3802], ["Ga", 0.6667, 0.3333, 0.3802], ["Ga", 0.8333, 0.6667, 0.3802], ["Ga", 0.8333, 0.1667, 0.3802], ["N", 0.1667, 0.6667, 0.3664], ["N", 0.3333, 1.0, 0.3664], ["N", 0.1667, 0.1667, 0.3664], ["N", 0.3333, 0.5, 0.3664], ["N", 0.5, 0.8333, 0.3664], ["N", 0.5, 0.3333, 0.3664], ["N", 0.6667, 0.6667, 0.3664], ["N", 0.8333, 1.0, 0.3664], ["N", 0.6667, 0.1667, 0.3664], ["N", 0.8333, 0.5, 0.3664], ["N", 0.0, 0.8333, 0.3664], ["N", 1.0, 0.3333, 0.3664], ["H", 0.3333, 1.0, 0.3445], ["H", 0.1667, 0.1667, 0.3445], ["H", 0.3333, 0.5, 0.3445], ["H", 0.5, 0.8333, 0.3445], ["H", 0.6667, 0.6667, 0.3445], ["H", 0.6667, 0.1667, 0.3445], ["H", 0.8333, 0.5, 0.3445], ["H", 0.0, 0.8333, 0.3445], ["H", 1.0, 0.3333, 0.3445], ["Ga", 0.9878, 0.4896, 0.9992], ["Ga", 0.1635, 0.836, 0.0007], ["Ga", 0.9984, 0.9986, 0.0017], ["Ga", 0.1624, 0.3414, 0.0008], ["Ga", 0.3428, 0.6654, 0.0006], ["Ga", 0.3299, 0.1644, 0.0046], ["Ga", 0.5017, 0.4966, 0.0008], ["Ga", 0.6653, 0.8322, 0.9992], ["Ga", 0.4957, 0.9972, 0.9983], ["Ga", 0.6684, 0.3308, 0.0029], ["Ga", 0.8358, 0.6713, 0.0002], ["Ga", 0.8296, 0.1563, 0.9988], ["N", 0.1658, 0.6618, 0.0106], ["N", 0.3318, 0.998, 0.0146], ["N", 0.1639, 0.1714, 0.0138], ["N", 0.337, 0.499, 0.0147], ["N", 0.5013, 0.835, 0.0143], ["N", 0.4995, 0.3303, 0.0154], ["N", 0.6656, 0.6658, 0.0132], ["N", 0.8314, 0.9942, 0.0144], ["N", 0.665, 0.1606, 0.0132], ["N", 0.832, 0.5025, 0.0145], ["N", 0.9999, 0.8344, 0.0156], ["N", 0.9897, 0.3276, 0.0144], ["Ga", 0.1664, 0.6655, 0.0547], ["Ga", 0.3339, 0.9989, 0.0563], ["Ga", 0.1655, 0.1676, 0.0562], ["Ga", 0.3341, 0.5, 0.0562], ["Ga", 0.5008, 0.8342, 0.0557], ["Ga", 0.5005, 0.3339, 0.0568], ["Ga", 0.6668, 0.6672, 0.0554], ["Ga", 0.8326, 0.9992, 0.0559], ["Ga", 0.6665, 0.1648, 0.0554], ["Ga", 0.8338, 0.5011, 0.0561], ["Ga", 0.9998, 0.8333, 0.0566], ["Ga", 0.9978, 0.3323, 0.0558], ["N", 0.0, 0.5, 0.0697], ["N", 0.1667, 0.8333, 0.0697], ["N", 0.0, 0.0, 0.0697], ["N", 0.1667, 0.3333, 0.0697], ["N", 0.3333, 0.6667, 0.0697], ["N", 0.3333, 0.1667, 0.0697], ["N", 0.5, 0.5, 0.0697], ["N", 0.6667, 0.8333, 0.0697], ["N", 0.5, 0.0, 0.0697], ["N", 0.6667, 0.3333, 0.0697], ["N", 0.8333, 0.6667, 0.0697], ["N", 0.8333, 0.1667, 0.0697], ["Ga", 0.0, 0.5, 0.1118], ["Ga", 0.1667, 0.8333, 0.1118], ["Ga", 0.0, 0.0, 0.1118], ["Ga", 0.1667, 0.3333, 0.1118], ["Ga", 0.3333, 0.6667, 0.1118], ["Ga", 0.3333, 0.1667, 0.1118], ["Ga", 0.5, 0.5, 0.1118], ["Ga", 0.6667, 0.8333, 0.1118], ["Ga", 0.5, 0.0, 0.1118], ["Ga", 0.6667, 0.3333, 0.1118], ["Ga", 0.8333, 0.6667, 0.1118], ["Ga", 0.8333, 0.1667, 0.1118], ["N", 0.1667, 0.6667, 0.1255], ["N", 0.3333, 1.0, 0.1255], ["N", 0.1667, 0.1667, 0.1255], ["N", 0.3333, 0.5, 0.1255], ["N", 0.5, 0.8333, 0.1255], ["N", 0.5, 0.3333, 0.1255], ["N", 0.6667, 0.6667, 0.1255], ["N", 0.8333, 1.0, 0.1255], ["N", 0.6667, 0.1667, 0.1255], ["N", 0.8333, 0.5, 0.1255], ["N", 0.0, 0.8333, 0.1255], ["N", 1.0, 0.3333, 0.1255], ["Ga", 0.1667, 0.6667, 0.1677], ["Ga", 0.3333, 1.0, 0.1677], ["Ga", 0.1667, 0.1667, 0.1677], ["Ga", 0.3333, 0.5, 0.1677], ["Ga", 0.5, 0.8333, 0.1677], ["Ga", 0.5, 0.3333, 0.1677], ["Ga", 0.6667, 0.6667, 0.1677], ["Ga", 0.8333, 1.0, 0.1677], ["Ga", 0.6667, 0.1667, 0.1677], ["Ga", 0.8333, 0.5, 0.1677], ["Ga", 0.0, 0.8333, 0.1677], ["Ga", 1.0, 0.3333, 0.1677], ["N", 0.0, 0.5, 0.1814], ["N", 0.1667, 0.8333, 0.1814], ["N", 0.0, 0.0, 0.1814], ["N", 0.1667, 0.3333, 0.1814], ["N", 0.3333, 0.6667, 0.1814], ["N", 0.3333, 0.1667, 0.1814], ["N", 0.5, 0.5, 0.1814], ["N", 0.6667, 0.8333, 0.1814], ["N", 0.5, 0.0, 0.1814], ["N", 0.6667, 0.3333, 0.1814], ["N", 0.8333, 0.6667, 0.1814], ["N", 0.8333, 0.1667, 0.1814], ["Ga", 0.0, 0.5, 0.2235], ["Ga", 0.1667, 0.8333, 0.2235], ["Ga", 0.0, 0.0, 0.2235], ["Ga", 0.1667, 0.3333, 0.2235], ["Ga", 0.3333, 0.6667, 0.2235], ["Ga", 0.3333, 0.1667, 0.2235], ["Ga", 0.5, 0.5, 0.2235], ["Ga", 0.6667, 0.8333, 0.2235], ["Ga", 0.5, 0.0, 0.2235], ["Ga", 0.6667, 0.3333, 0.2235], ["Ga", 0.8333, 0.6667, 0.2235], ["Ga", 0.8333, 0.1667, 0.2235], ["N", 0.1667, 0.6667, 0.2373], ["N", 0.3333, 1.0, 0.2373], ["N", 0.1667, 0.1667, 0.2373], ["N", 0.3333, 0.5, 0.2373], ["N", 0.5, 0.8333, 0.2373], ["N", 0.5, 0.3333, 0.2373], ["N", 0.6667, 0.6667, 0.2373], ["N", 0.8333, 1.0, 0.2373], ["N", 0.6667, 0.1667, 0.2373], ["N", 0.8333, 0.5, 0.2373], ["N", 0.0, 0.8333, 0.2373], ["N", 1.0, 0.3333, 0.2373], ["H", 0.3333, 1.0, 0.2593], ["H", 0.1667, 0.1667, 0.2593], ["H", 0.3333, 0.5, 0.2593], ["H", 0.5, 0.8333, 0.2593], ["H", 0.6667, 0.6667, 0.2593], ["H", 0.6667, 0.1667, 0.2593], ["H", 0.8333, 0.5, 0.2593], ["H", 0.0, 0.8333, 0.2593], ["H", 1.0, 0.3333, 0.2593], ["Sm", 0.8084, 0.8006, 0.6785], ["O", 0.8437, 0.0093, 0.6915], ["Sm", 0.7102, 0.0627, 0.8737], ["O", 0.7414, 0.4484, 0.7265], ["Sm", 0.6454, 0.0025, 0.6772], ["O", 0.4795, 0.6812, 0.7624], ["O", 0.7567, 0.8776, 0.8623], ["O", 0.825, 0.3775, 0.9001], ["O", 0.4979, 0.4635, 0.9611], ["O", 0.4998, 0.6414, 0.8372], ["O", 0.6864, 0.5954, 0.8823], ["O", 0.1862, 0.3585, 0.6467], ["Al", 0.0736, 0.7576, 0.8771], ["O", 0.1569, 0.4002, 0.9644], ["O", 0.4661, 0.4148, 0.7417], ["Al", 0.7839, 0.9788, 0.9348], ["Sm", 0.4115, 0.9963, 0.8276], ["Al", 0.5012, 0.8423, 0.942], ["O", 0.755, 0.2207, 0.7509], ["Al", 0.4958, 0.3078, 0.9513], ["O", 0.9866, 0.7184, 0.6928], ["O", 0.489, 0.0283, 0.78], ["O", 0.2543, 0.8678, 0.8696], ["O", 0.1715, 0.2406, 0.9224], ["O", 0.5759, 0.2314, 0.8213], ["Al", 0.9995, 0.8373, 0.9404], ["O", 0.9764, 0.3555, 0.715], ["Al", 0.2814, 0.3046, 0.8391], ["O", 0.5041, 0.2838, 0.9152], ["O", 0.3333, 0.1716, 0.9636], ["O", 0.5203, 0.9975, 0.7233], ["O", 0.0638, 0.6018, 0.8645], ["Al", 0.5639, 0.3677, 0.7163], ["Al", 0.92, 0.4336, 0.8676], ["O", 0.3766, 0.6756, 0.9607], ["O", 0.895, 0.3234, 0.8031], ["Al", 0.7901, 0.5702, 0.7572], ["O", 0.7301, 0.9723, 0.759], ["O", 0.1613, 0.9945, 0.9181], ["O", 0.7094, 0.674, 0.7525], ["Al", 0.0684, 0.7181, 0.7253], ["O", 0.4229, 0.7997, 0.686], ["O", 0.6609, 0.8243, 0.6463], ["O", 0.3575, 0.1827, 0.641], ["Al", 0.1544, 0.4559, 0.7293], ["O", 0.1449, 0.8386, 0.9616], ["O", 0.1518, 0.6209, 0.7239], ["Al", 0.8082, 0.7759, 0.883], ["O", 0.9715, 0.8305, 0.8648], ["O", 0.7591, 0.8268, 0.8059], ["O", 0.2417, 0.1386, 0.7583], ["Al", 0.0078, 0.2972, 0.8262], ["O", 0.1601, 0.8, 0.6422], ["Al", 0.6398, 0.8138, 0.8316], ["O", 0.0588, 0.0125, 0.6469], ["O", 0.0077, 0.7097, 0.9137], ["Al", 0.7591, 0.3593, 0.8102], ["O", 0.3179, 0.6816, 0.64], ["Sm", 0.297, 0.6695, 0.8746], ["Sm", 0.9782, 0.3123, 0.9298], ["Al", 0.809, 0.3289, 0.7209], ["O", 0.8572, 0.6964, 0.9612], ["O", 0.3546, 0.7986, 0.9155], ["O", 0.953, 0.4956, 0.6461], ["O", 0.9924, 0.1497, 0.8088], ["Sm", 0.343, 0.5134, 0.7938], ["Sm", 0.3827, 0.0135, 0.9121], ["O", 0.6573, 0.8472, 0.9598], ["Al", 0.1433, 0.9577, 0.7643], ["O", 0.1932, 0.4056, 0.8344], ["O", 0.8587, 0.687, 0.642], ["O", 0.6052, 0.6836, 0.7018], ["O", 0.4523, 0.6207, 0.8959], ["Al", 0.5298, 0.6012, 0.7348], ["O", 0.1657, 0.5115, 0.9096], ["Al", 0.1774, 0.1166, 0.9447], ["Sm", 0.3748, 0.7603, 0.7328], ["Sm", 0.0049, 0.9565, 0.8184], ["O", 0.6538, 0.3323, 0.9638], ["O", 0.4986, 0.3898, 0.6856], ["O", 0.8855, 0.1064, 0.9065], ["Sm", 0.05, 0.07, 0.8884], ["O", 0.7107, 0.4414, 0.7839], ["O", 0.9688, 0.9371, 0.7671], ["Al", 0.7988, 0.3297, 0.6558], ["O", 0.1452, 0.2819, 0.7256], ["Al", 0.7781, 0.8453, 0.7684], ["O", 0.0211, 0.9988, 0.962], ["O", 0.3682, 0.3347, 0.8061], ["Al", 0.372, 0.0207, 0.7156], ["O", 0.209, 0.1382, 0.6945], ["O", 0.8425, 0.1298, 0.9602], ["O", 0.9302, 0.2803, 0.8601], ["Al", 0.2784, 0.2367, 0.7268], ["O", 0.3094, 0.9686, 0.6804], ["O", 0.4474, 0.1942, 0.7259], ["Sm", 0.4698, 0.2456, 0.7787], ["O", 0.4695, 0.9706, 0.9594], ["O", 0.7217, 0.2548, 0.6888], ["Al", 0.5063, 0.3458, 0.651], ["Al", 0.6216, 0.0489, 0.7563], ["O", 0.3372, 0.5441, 0.7164], ["O", 0.42, 0.3844, 0.8642], ["Al", 0.3359, 0.8385, 0.6577], ["Sm", 0.3362, 0.4728, 0.9312], ["O", 0.7996, 0.4396, 0.8442], ["Sm", 0.5952, 0.3297, 0.8689], ["O", 0.489, 0.9795, 0.6412], ["O", 0.2175, 0.8932, 0.736], ["O", 0.967, 0.6829, 0.7555], ["Sm", 0.7891, 0.5098, 0.9322], ["O", 0.1721, 0.1322, 0.8486], ["O", 0.6572, 0.3382, 0.6396], ["O", 0.1526, 0.4375, 0.7678], ["O", 0.9516, 0.4794, 0.9591], ["O", 0.6275, 0.9485, 0.9151], ["Al", 0.2239, 0.0552, 0.6641], ["Al", 0.5204, 0.5653, 0.8692], ["Sm", 0.0437, 0.2045, 0.6804], ["Sm", 0.4171, 0.5887, 0.6692], ["O", 0.5556, 0.9117, 0.8369], ["O", 0.866, 0.8647, 0.9168], ["O", 0.5247, 0.1015, 0.8738], ["Sm", 0.1677, 0.6601, 0.9448], ["Al", 0.9952, 0.6707, 0.6573], ["O", 0.1936, 0.9485, 0.8003], ["Sm", 0.9555, 0.2016, 0.7633], ["O", 0.5079, 0.4933, 0.6373], ["O", 0.8276, 0.1933, 0.644]]}, "definitions": "The barrier for holes is the channel's valence edge less the insulator's, and that for electrons is the insulator's conduction edge less the channel's. By our own rule, the glass's valence edge passes over one filled level for every 20 anions, which in oxides usually puts it 0.2 to 0.7 eV under the highest, and with nitrogen can put it further. Its conduction edge passes over up to as many empty levels that are spread over fewer than ten atoms.", "run_times": ["r²SCAN and HSE06 on the channel's crystal in our DFT code (4 atoms): 11 s on 16 vCPUs (Intel Xeon).", "melt, quench and vibrations of the glass with PET-MAD, 6 runs (110 atoms): 822 to 924 s each on 4 vCPUs (Intel Xeon).", "r²SCAN relaxation of the glass in our DFT code, 6 runs (110 atoms): 108 to 467 s each on 16 vCPUs (AMD EPYC, Intel Xeon).", "levels of the glass in our DFT code, once with HSE06 and twice with dielectric-dependent PBE0, 6 runs (110 atoms): 284 to 416 s each on 16 vCPUs (Intel Xeon).", "melt and quench of the insulator on the channel with PET-MAD, 10 runs (297 atoms): 1,193 to 1,898 s each on 16 vCPUs (AMD EPYC).", "r²SCAN relaxation of the stack in our DFT code, 10 runs (387 atoms): 485 to 856 s each on 16 vCPUs (AMD EPYC, Intel Xeon)."]}